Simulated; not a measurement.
{"formula": "NaOsAsO6", "space_group": "C2", "property": "Bader charges", "method": {"name": "r²SCAN, with Bader's analysis of the density", "program": "our DFT code", "known_error": "In our tests on over 100 crystals, our DFT code's and VASP's mean charges of an element differed by 0.01 e in the median, and by about 0.3 e at most, in perchlorates, where our DFT code's match a calculation with all the electrons."}, "notes": ["Sites are numbered by element in the order of the structure's list, and are given only where an element's atoms differ by 0.05 e or more.", "A Bader charge is not an oxidation state: in a salt it's usually smaller, and in an alloy it also counts how the atoms share the space.", "Our own script averages the atoms' charges, and gives any maximum of the density on a bond between two like atoms of a non-metal or metalloid to those atoms.", "The values leave out spin–orbit coupling.", "The remaining notes are on the crystal's structure and ground state.", "With spin–orbit coupling a gap in r²SCAN is usually too narrow, so it needn't be nearer the real one than the gap without.", "The magnetic orders were compared without spin–orbit coupling, which is strong on Os, and can change which is lowest.", "r²SCAN can choose the wrong magnetic order, or give one to a crystal that really has none."], "caution": "The crystal's structure or ground state is in some doubt; see the notes after the results.", "values": {"mean_charges_e": {"Na": 0.91, "Os": 2.57, "As": 2.78, "O": -1.04}, "charges_of_unlike_sites_e": {"O1": -1.11, "O2": -1.09, "O3": -1.06, "O4": -0.96, "O5": -0.97, "O6": -1.05}, "mean_basin_volumes_Å3": {"Na": 8.8, "Os": 10.4, "As": 6.2, "O": 14.4}}, "structure": {"cell": {"a": 11.343, "b": 8.698, "c": 5.024, "beta": 115.81}, "sites": [["Na", "2a", 0, 0, 0], ["Na", "2b", 0, 0.4961, 0.5], ["Os", "4c", 0.2493, 0.8316, 0.7729], ["As", "4c", 0.2368, 0.1637, 0.7127], ["O", "4c", 0.145, 0.3082, 0.4553], ["O", "4c", 0.1451, 0.9994, 0.5142], ["O", "4c", 0.1475, 0.1806, 0.9398], ["O", "4c", 0.1493, 0.5007, 0.0484], ["O", "4c", 0.1497, 0.8028, 0.9761], ["O", "4c", 0.1535, 0.6849, 0.4669]], "relaxed_in": "r²SCAN", "starting_structure": "a calculated one from the Alexandria database"}, "ground_state": {"method": "r²SCAN", "program": "our DFT code", "energy_above_hull_meV_per_atom": 50, "magnetic_order": "antiferromagnetic", "kind_of_order_is_decided_in_this_method": false}, "notes_on_the_results": {"notes": ["The remaining notes are on the crystal's structure and ground state.", "The crystal's relaxation began in space group P312 with 9 atoms in the primitive cell, and didn't keep that symmetry.", "The magnetic order is undecided, since the states that were compared may fill their orbitals differently.", "Against the structure on which the magnetic orders were first compared, the lowest one's relaxation shifts atoms by up to 0.18 Å.", "The ground state's band edges weren't searched for again with spin–orbit coupling, so its gap with that may be too wide.", "Without a U, the gap in r²SCAN of a compound with moments on an open d shell can be several times too narrow."]}, "run_times": {"this_property": ["Our DFT code, r²SCAN single point with Bader charges (36 atoms, 128 k-points, spin-polarised): 6.1 min on 16 vCPUs (Intel Xeon)."]}}